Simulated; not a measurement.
{"formula": "LaTmO3", "space_group": "Pnma", "property": "shifts of the vibrations at Γ with pressure", "method": {"name": "harmonic modes at Γ, from force constants by perturbation theory in r²SCAN, in cells with 2% less and more volume, with the shape and atoms relaxed", "program": "Our DFT code, with our own scripts for the modes and their slopes", "known_error": "In our tests on 14 insulators without moments, half of 62 measured slopes, all under 10 cm⁻¹ per GPa, were met within 0.4, and nine in ten within 1.1."}, "notes": ["A Grüneisen parameter is −d ln ν/d ln V, and a slope is that times the frequency over the bulk modulus, both at zero pressure and 0 K.", "In our tests, two codes' Grüneisen parameters differed by up to 0.15 for lines above 170 cm⁻¹, and mostly by up to 0.4 for those from 90 to 150, and none under 90 was compared. For a line near 90 cm⁻¹ that pressure softens fast, they were −5.9 and −4.4.", "Polar modes are taken at their transverse frequencies.", "Our tests of these vibrations against measurement had no crystal with a partly filled 4f shell in the core.", "The remaining notes are on the crystal's structure and ground state.", "Tm is calculated as trivalent, with its 4f electrons held in the core, so their moment and levels are left out. Its PAW file is pslibrary's, regenerated with an added f projector that was set by agreement with VASP.", "Tm's empty 4f level may really lie below the conduction band, and narrow the gap.", "The gap in r²SCAN is usually too narrow, unless a real 4f level lies inside it."], "caution": "The crystal's structure or ground state is in some doubt; see the notes after the results.", "values": {"highest_mode_slope_cm-1_per_GPa": 5.7, "highest_mode_gruneisen_parameter": 1.4, "least_gruneisen_parameter_of_modes_from_50_cm-1": 0.3, "modes": [{"frequency_cm-1": 77, "symmetry": "B3u", "allowed_in": "infrared", "gruneisen_parameter": 1.9, "slope_cm-1_per_GPa": 0.9, "kinetic_energy_and_motion": "La 52%, Tm 40%"}, {"frequency_cm-1": 77, "symmetry": "Au", "allowed_in": "neither Raman nor infrared", "gruneisen_parameter": 0.3, "slope_cm-1_per_GPa": 0.1, "kinetic_energy_and_motion": "Tm 44%, La 31%, O 24%"}, {"frequency_cm-1": 81, "symmetry": "B2u", "allowed_in": "infrared", "gruneisen_parameter": 3.3, "slope_cm-1_per_GPa": 1.7, "kinetic_energy_and_motion": "O 45%, Tm 42%"}, {"frequency_cm-1": 86, "symmetry": "B1u", "allowed_in": "infrared", "gruneisen_parameter": 2.1, "slope_cm-1_per_GPa": 1.2, "kinetic_energy_and_motion": "La 57%, Tm 40%"}, {"frequency_cm-1": 99, "symmetry": "B3g", "allowed_in": "Raman", "gruneisen_parameter": 3.7, "slope_cm-1_per_GPa": 2.4, "kinetic_energy_and_motion": "La 84%, O 16%"}, {"frequency_cm-1": 103, "symmetry": "Ag", "allowed_in": "Raman", "gruneisen_parameter": 2.4, "slope_cm-1_per_GPa": 1.6, "kinetic_energy_and_motion": "La 90%"}, {"frequency_cm-1": 108, "symmetry": "Au", "allowed_in": "neither Raman nor infrared", "gruneisen_parameter": 1.3, "slope_cm-1_per_GPa": 0.9, "kinetic_energy_and_motion": "Tm 57%, La 39%"}, {"frequency_cm-1": 112, "symmetry": "Ag", "allowed_in": "Raman", "gruneisen_parameter": 1.9, "slope_cm-1_per_GPa": 1.4, "kinetic_energy_and_motion": "La 67%, O 33%"}, {"frequency_cm-1": 112, "symmetry": "B2g", "allowed_in": "Raman", "gruneisen_parameter": 1.4, "slope_cm-1_per_GPa": 1.0, "kinetic_energy_and_motion": "La 98%"}, {"frequency_cm-1": 115, "symmetry": "B2u", "allowed_in": "infrared", "gruneisen_parameter": 0.9, "slope_cm-1_per_GPa": 0.7, "kinetic_energy_and_motion": "Tm 63%, La 27%"}, {"frequency_cm-1": 115, "symmetry": "B1g", "allowed_in": "Raman", "gruneisen_parameter": 1.6, "slope_cm-1_per_GPa": 1.2, "kinetic_energy_and_motion": "La 56%, O 44%"}, {"frequency_cm-1": 120, "symmetry": "Au", "allowed_in": "neither Raman nor infrared", "gruneisen_parameter": 0.8, "slope_cm-1_per_GPa": 0.6, "kinetic_energy_and_motion": "Tm 68%, La 26%"}, {"frequency_cm-1": 126, "symmetry": "B1u", "allowed_in": "infrared", "gruneisen_parameter": 2.0, "slope_cm-1_per_GPa": 1.6, "kinetic_energy_and_motion": "La 43%, Tm 30%, O 27%"}, {"frequency_cm-1": 137, "symmetry": "B3u", "allowed_in": "infrared", "gruneisen_parameter": 2.4, "slope_cm-1_per_GPa": 2.1, "kinetic_energy_and_motion": "La 48%, Tm 38%"}, {"frequency_cm-1": 146, "symmetry": "B3u", "allowed_in": "infrared", "gruneisen_parameter": 1.9, "slope_cm-1_per_GPa": 1.8, "kinetic_energy_and_motion": "Tm 78%"}, {"frequency_cm-1": 146, "symmetry": "B2g", "allowed_in": "Raman", "gruneisen_parameter": 2.0, "slope_cm-1_per_GPa": 1.9, "kinetic_energy_and_motion": "La 97%"}, {"frequency_cm-1": 160, "symmetry": "B1u", "allowed_in": "infrared", "gruneisen_parameter": 2.0, "slope_cm-1_per_GPa": 2.1, "kinetic_energy_and_motion": "Tm 90%"}, {"frequency_cm-1": 164, "symmetry": "Au", "allowed_in": "neither Raman nor infrared", "gruneisen_parameter": 0.7, "slope_cm-1_per_GPa": 0.7, "kinetic_energy_and_motion": "O 52%, Tm 48%"}, {"frequency_cm-1": 169, "symmetry": "B2u", "allowed_in": "infrared", "gruneisen_parameter": 1.2, "slope_cm-1_per_GPa": 1.4, "kinetic_energy_and_motion": "Tm 78%, O 22%"}, {"frequency_cm-1": 172, "symmetry": "B1g", "allowed_in": "Raman", "gruneisen_parameter": 0.98, "slope_cm-1_per_GPa": 1.1, "kinetic_energy_and_motion": "O 66%, La 34%"}, {"frequency_cm-1": 182, "symmetry": "Au", "allowed_in": "neither Raman nor infrared", "gruneisen_parameter": 0.57, "slope_cm-1_per_GPa": 0.7, "kinetic_energy_and_motion": "Tm 75%, O 23%"}, {"frequency_cm-1": 200, "symmetry": "B2u", "allowed_in": "infrared", "gruneisen_parameter": 0.66, "slope_cm-1_per_GPa": 0.8, "kinetic_energy_and_motion": "Tm 62%, O 22%, La 16%"}, {"frequency_cm-1": 202, "symmetry": "B1u", "allowed_in": "infrared", "gruneisen_parameter": 0.52, "slope_cm-1_per_GPa": 0.7, "kinetic_energy_and_motion": "O 49%, Tm 37%"}, {"frequency_cm-1": 207, "symmetry": "Ag", "allowed_in": "Raman", "gruneisen_parameter": 1.14, "slope_cm-1_per_GPa": 1.5, "kinetic_energy_and_motion": "O 59%, La 41%"}, {"frequency_cm-1": 210, "symmetry": "B3u", "allowed_in": "infrared", "gruneisen_parameter": 1.2, "slope_cm-1_per_GPa": 1.6, "kinetic_energy_and_motion": "Tm 42%, O 39%, La 19%"}, {"frequency_cm-1": 220, "symmetry": "B1u", "allowed_in": "infrared", "gruneisen_parameter": 1.5, "slope_cm-1_per_GPa": 2.1, "kinetic_energy_and_motion": "Tm 41%, La 34%, O 24%"}, {"frequency_cm-1": 225, "symmetry": "B3u", "allowed_in": "infrared", "gruneisen_parameter": 1.31, "slope_cm-1_per_GPa": 1.9, "kinetic_energy_and_motion": "O 75%, Tm 18%"}, {"frequency_cm-1": 243, "symmetry": "B2g", "allowed_in": "Raman", "gruneisen_parameter": 0.74, "slope_cm-1_per_GPa": 1.1, "kinetic_energy_and_motion": "O 98%"}, {"frequency_cm-1": 247, "symmetry": "B3u", "allowed_in": "infrared", "gruneisen_parameter": 1.03, "slope_cm-1_per_GPa": 1.6, "kinetic_energy_and_motion": "O 52%, La 24%, Tm 24%"}, {"frequency_cm-1": 260, "symmetry": "B3g", "allowed_in": "Raman", "gruneisen_parameter": 0.38, "slope_cm-1_per_GPa": 0.6, "kinetic_energy_and_motion": "O 84%, La 16%"}, {"frequency_cm-1": 263, "symmetry": "Ag", "allowed_in": "Raman", "gruneisen_parameter": 1.23, "slope_cm-1_per_GPa": 2.1, "kinetic_energy_and_motion": "O 100%"}, {"frequency_cm-1": 295, "symmetry": "B1u", "allowed_in": "infrared", "gruneisen_parameter": 0.46, "slope_cm-1_per_GPa": 0.9, "kinetic_energy_and_motion": "O 89%"}, {"frequency_cm-1": 298, "symmetry": "Au", "allowed_in": "neither Raman nor infrared", "gruneisen_parameter": 1.91, "slope_cm-1_per_GPa": 3.7, "kinetic_energy_and_motion": "O 95%"}, {"frequency_cm-1": 302, "symmetry": "B2u", "allowed_in": "infrared", "gruneisen_parameter": 2.28, "slope_cm-1_per_GPa": 4.5, "kinetic_energy_and_motion": "O 92%"}, {"frequency_cm-1": 319, "symmetry": "B2g", "allowed_in": "Raman", "gruneisen_parameter": 1.24, "slope_cm-1_per_GPa": 2.6, "kinetic_energy_and_motion": "O 99%"}, {"frequency_cm-1": 323, "symmetry": "B1u", "allowed_in": "infrared", "gruneisen_parameter": 1.48, "slope_cm-1_per_GPa": 3.1, "kinetic_energy_and_motion": "O 93%"}, {"frequency_cm-1": 340, "symmetry": "B3u", "allowed_in": "infrared", "gruneisen_parameter": 1.32, "slope_cm-1_per_GPa": 2.9, "kinetic_energy_and_motion": "O 94%"}, {"frequency_cm-1": 353, "symmetry": "B1g", "allowed_in": "Raman", "gruneisen_parameter": 1.9, "slope_cm-1_per_GPa": 4.3, "kinetic_energy_and_motion": "O 92%"}, {"frequency_cm-1": 370, "symmetry": "Ag", "allowed_in": "Raman", "gruneisen_parameter": 1.42, "slope_cm-1_per_GPa": 3.4, "kinetic_energy_and_motion": "O 100%"}, {"frequency_cm-1": 386, "symmetry": "B2g", "allowed_in": "Raman", "gruneisen_parameter": 1.06, "slope_cm-1_per_GPa": 2.6, "kinetic_energy_and_motion": "O 99%"}, {"frequency_cm-1": 390, "symmetry": "B3g", "allowed_in": "Raman", "gruneisen_parameter": 1.25, "slope_cm-1_per_GPa": 3.1, "kinetic_energy_and_motion": "O 100%"}, {"frequency_cm-1": 405, "symmetry": "Ag", "allowed_in": "Raman", "gruneisen_parameter": 1.0, "slope_cm-1_per_GPa": 2.6, "kinetic_energy_and_motion": "O 100%"}, {"frequency_cm-1": 407, "symmetry": "Au", "allowed_in": "neither Raman nor infrared", "gruneisen_parameter": 2.9, "slope_cm-1_per_GPa": 7.6, "kinetic_energy_and_motion": "O 97%; stretches Tm–O"}, {"frequency_cm-1": 432, "symmetry": "B2u", "allowed_in": "infrared", "gruneisen_parameter": 2.27, "slope_cm-1_per_GPa": 6.3, "kinetic_energy_and_motion": "O 99%; stretches Tm–O"}, {"frequency_cm-1": 437, "symmetry": "B2u", "allowed_in": "infrared", "gruneisen_parameter": 2.1, "slope_cm-1_per_GPa": 5.9, "kinetic_energy_and_motion": "O 97%; stretches Tm–O"}, {"frequency_cm-1": 441, "symmetry": "B1u", "allowed_in": "infrared", "gruneisen_parameter": 1.29, "slope_cm-1_per_GPa": 3.7, "kinetic_energy_and_motion": "O 99%; stretches Tm–O"}, {"frequency_cm-1": 447, "symmetry": "B3u", "allowed_in": "infrared", "gruneisen_parameter": 1.87, "slope_cm-1_per_GPa": 5.4, "kinetic_energy_and_motion": "O 98%; stretches Tm–O"}, {"frequency_cm-1": 457, "symmetry": "Au", "allowed_in": "neither Raman nor infrared", "gruneisen_parameter": 1.8, "slope_cm-1_per_GPa": 5.3, "kinetic_energy_and_motion": "O 98%; stretches Tm–O"}, {"frequency_cm-1": 474, "symmetry": "B3g", "allowed_in": "Raman", "gruneisen_parameter": 2.48, "slope_cm-1_per_GPa": 7.6, "kinetic_energy_and_motion": "O 100%; stretches Tm–O"}, {"frequency_cm-1": 476, "symmetry": "B3u", "allowed_in": "infrared", "gruneisen_parameter": 0.91, "slope_cm-1_per_GPa": 2.8, "kinetic_energy_and_motion": "O 93%"}, {"frequency_cm-1": 487, "symmetry": "B1u", "allowed_in": "infrared", "gruneisen_parameter": 1.37, "slope_cm-1_per_GPa": 4.3, "kinetic_energy_and_motion": "O 98%; stretches Tm–O"}, {"frequency_cm-1": 494, "symmetry": "B2g", "allowed_in": "Raman", "gruneisen_parameter": 0.97, "slope_cm-1_per_GPa": 3.1, "kinetic_energy_and_motion": "O 100%"}, {"frequency_cm-1": 497, "symmetry": "B1g", "allowed_in": "Raman", "gruneisen_parameter": 1.9, "slope_cm-1_per_GPa": 6.1, "kinetic_energy_and_motion": "O 100%; stretches Tm–O"}, {"frequency_cm-1": 501, "symmetry": "Ag", "allowed_in": "Raman", "gruneisen_parameter": 1.85, "slope_cm-1_per_GPa": 6.0, "kinetic_energy_and_motion": "O 100%; stretches Tm–O"}, {"frequency_cm-1": 580, "symmetry": "B1g", "allowed_in": "Raman", "gruneisen_parameter": 1.73, "slope_cm-1_per_GPa": 6.5, "kinetic_energy_and_motion": "O 97%; stretches Tm–O"}, {"frequency_cm-1": 630, "symmetry": "B2g", "allowed_in": "Raman", "gruneisen_parameter": 1.27, "slope_cm-1_per_GPa": 5.2, "kinetic_energy_and_motion": "O 100%; stretches Tm–O"}, {"frequency_cm-1": 635, "symmetry": "B3g", "allowed_in": "Raman", "gruneisen_parameter": 1.4, "slope_cm-1_per_GPa": 5.7, "kinetic_energy_and_motion": "O 100%; stretches Tm–O"}], "bulk_modulus_GPa": 155, "percent_change_of_axes_for_1_percent_of_volume": {"a": 0.28, "b": 0.43, "c": 0.29}}, "structure": {"cell": {"a": 6.017, "b": 8.394, "c": 5.828}, "sites": [["La", "4c", 0.0487, 0.25, 0.4854], ["Tm", "4a", 0, 0, 0], ["O", "4c", 0.4485, 0.25, 0.6212], ["O", "8d", 0.196, 0.5645, 0.6944]], "relaxed_in": "r²SCAN", "starting_structure": "a calculated one from the Materials Project"}, "ground_state": {"method": "r²SCAN", "program": "our DFT code", "energy_above_hull_meV_per_atom": 0, "magnetic_order_without_4f_moments": "none"}, "notes_on_the_results": {"notes": ["A separate calculation of its harmonic spectrum, by frozen waves, found no imaginary mode at its own wavevectors.", "The remaining notes are on the crystal's structure and ground state.", "Learned potentials relaxed some other structures of this formula and put them higher, and DFT didn't calculate them, so one may still be lower."]}, "run_times": {"this_property": ["Our DFT code, r²SCAN relaxation in a fixed cell, 8 runs (20 atoms, 144 k-points): from 10 s (1 step) to 32 s (3 steps) on 16 vCPUs (AMD EPYC), summing to 3.0 min.", "Our DFT code, r²SCAN DFPT Γ-point phonons with their ground state, 3 runs (20 atoms, 36 k-points): 4.3 to 5.7 min each on 16 vCPUs (Intel Xeon), summing to 14 min.", "Together these used 4.7 vCPU-hours."]}}